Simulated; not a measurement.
{"formula": "Pd6ScO8", "space_group": "Fm-3m", "property": "electric field gradients and quadrupole couplings", "method": {"name": "r²SCAN", "program": "dft", "known_error": "In our tests on 74 crystals, 83 quadrupole couplings of various elements lay typically 10% from the measured ones, and within 25% four times in five, though small ones can be far off."}, "notes": ["The gradients are for atoms at rest. Vzz is the tensor's principal value of largest size. A coupling is the size of eQVzz/h, for the isotope's tabulated quadrupole moment Q (Stone, IAEA, INDC(NDS)-0833, 2021)."], "values": {"sites": {"Pd": {"Vzz_1e21_V_per_m2": null}, "Sc": {"Vzz_1e21_V_per_m2": 0.0}, "O": {"Vzz_1e21_V_per_m2": -8.4, "asymmetry": 0.0, "Vzz_axis": "along ⟨111⟩", "isotope": "17O", "quadrupole_coupling_size_MHz": 5.2, "highest_NQR_line_MHz": 1.56}}}, "structure": {"cell": {"a": 9.475}, "sites": [["Pd", "24d", 0, 0.25, 0.25], ["Sc", "4a", 0, 0, 0], ["O", "32f", 0.1363, 0.1363, 0.1363]], "relaxed_in": "r²SCAN", "starting_structure": "a guess, made by putting other elements into another crystal's structure, and relaxing or resizing it with learned potentials"}, "ground_state": {"method": "r²SCAN", "program": "dft", "energy_above_hull_meV_per_atom": 20, "magnetic_order": "none"}, "notes_on_the_results": {"notes": ["In 10²¹ V/m², Vzz comes out as −4.14 (asymmetry 0.31) at Pd. That isn't given as a value, since it's what is left of large parts that cancel, on which our codes have disagreed.", "Among the atoms of O, Vzz lies along 4 different directions.", "By Löwdin's projections, O's p orbital along the axis of Vzz holds 1.77 electrons, and the two across it 1.59 each on average. These counts move charge from anions to cations, so they compare only between sites with like neighbours, and to about 0.03 electron. In our tests an imbalance of under 0.2 electron followed the gradient poorly.", "The remaining notes are on the crystal's structure and ground state.", "The ground state's Fermi level lies about 0.2 eV below a gap of about 1.5 eV, with 1 hole between them for every 15 atoms."]}, "run_times": {"this_property": ["r²SCAN single point with electric field gradients, 2 runs (15 atoms): 9 s (432 k-points) and 15 s (1,024 k-points) on 4 vCPUs (AMD EPYC).", "r²SCAN single point (15 atoms, 432 k-points): 13 s on 4 vCPUs (AMD EPYC).", "Together these used 2.5 vCPU-minutes."]}}